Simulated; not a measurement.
{"formula": "Y5RuPt2", "space_group": "Pbam", "property": "electric field gradients and quadrupole couplings", "method": {"name": "r²SCAN", "program": "dft", "known_error": "These runs use's own PAW data, which differ from the ground state's."}, "notes": ["The gradients are for atoms at rest. Vzz is the tensor's principal value of largest size. A coupling is the size of eQVzz/h, for the isotope's tabulated quadrupole moment Q (Stone, IAEA, INDC(NDS)-0833, 2021). A site's number counts its element's sites in the structure's order.", "Spin–orbit coupling is left out, which can move the gradients at and beside Pt. In our tests it moved some heavy elements' by next to nothing, and Bi's in Bi₂Se₃ by over half.", "We haven't compared a gradient at Pt with measurement, so the known error doesn't cover it."], "caution": "Some of these results are doubtful; see the notes after them.", "structure": {"cell": {"a": 7.72, "b": 11.953, "c": 4.232}, "sites": [["Y", "2a", 0, 0, 0], ["Y", "4g", 0.1629, 0.3004, 0], ["Y", "4h", 0.1749, 0.5903, 0.5], ["Ru", "2c", 0, 0.5, 0], ["Pt", "4h", 0.04, 0.8282, 0.5]], "relaxed_in": "r²SCAN", "starting_structure": "a calculated one from the Alexandria database"}, "values": {"sites": {"Y1": {"Vzz_1e21_V_per_m2": 7.34, "asymmetry": 0.23}, "Y2": {"Vzz_1e21_V_per_m2": -3.23, "asymmetry": 0.99}, "Y3": {"Vzz_1e21_V_per_m2": 2.61, "asymmetry": 0.44}, "Ru": {"Vzz_1e21_V_per_m2": -12.1, "asymmetry": 0.13, "isotope": "101Ru", "quadrupole_coupling_size_MHz": 134, "highest_NQR_line_MHz": 40.1}, "Pt": {"Vzz_1e21_V_per_m2": -2.55, "asymmetry": 0.76, "Vzz_axis": "at 57° to its shortest bond (to Y)"}}}, "ground_state": {"method": "r²SCAN", "program": "dft", "energy_above_hull_meV_per_atom": 13, "magnetic_order": "none"}, "notes_on_the_results": {"notes": ["By Löwdin's projections in the DFT code, Pt's d orbitals hold 9.08 electrons, and dxy + dx²−y² − (dxz + dyz)/2 − dz² is −0.02, with z along the axis of Vzz. These counts move charge from anions to cations, so they compare only between sites with like neighbours, and to about 0.03 electron. A positive imbalance makes Vzz more positive, but uneven p orbitals, which aren't counted, often outweigh it.", "The gradient at Pt is what is left of large parts that cancel.", "At Y1, Y2, Y3 and Ru, a coarser mesh of k-points may change the gradient by up to a quarter, or by 0.04 × 10²¹ V/m² where it is small.", "Where the asymmetry is near 1, Vzz's sign and axis say little."]}, "run_times": {"this_property": ["r²SCAN single point with electric field gradients (16 atoms, 480 k-points): 2.2 min on 4 vCPUs (Intel Xeon).", "r²SCAN single point with electric field gradients on a coarser k-mesh as a check (16 atoms, 240 k-points): 35 s on 4 vCPUs (Intel Xeon).", "r²SCAN single point (16 atoms, 240 k-points): 25 s on 16 vCPUs (Intel Xeon).", "Together these used 18 vCPU-minutes."]}}